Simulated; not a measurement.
{"formula": "SrBi2Se4", "space_group": "R-3m", "property": "surface energy and band edges", "of": {"face": "(0 0 0 1)", "termination": "Se, with Bi at 1.50 Å beneath it as cut"}, "method": {"name": "r²SCAN+rVV10 on a slab, with HSE06 for the band edges that are marked so", "program": "dft", "known_error": "In our tests on ten faces, ionisation energies were on average 0.4 eV off in HSE06 and 0.8 in r²SCAN, and up to 1.1 and 1.7 too low (MgO), and seven faces' affinities 0.3 and 0.4 eV off on average, and up to 0.9 and 1.2; the surface energy is untested."}, "notes": ["Layers, chains or molecules can stay where the learned potential left them, with forces under the limit, so the outer atoms' moves are unsure.", "The cut breaks no bond between nearest neighbours.", "The slab is bare and stoichiometric. A learned potential (PET-OMat) chose its cut and starting positions, from which r²SCAN+rVV10 relaxed it, with its middle held. A reconstruction may have been missed.", "The remaining notes are on the crystal's structure and ground state.", "The ground state's two gaps alone don't show whether spin–orbit coupling has inverted the bands.", "Without spin–orbit coupling, the gap in r²SCAN+rVV10 of a compound of Pb, Bi or Po can be far wider than the real one, as it is in PbTe and Bi₂Te₃.", "With spin–orbit coupling a gap in r²SCAN+rVV10 is usually too narrow, unless the bands are inverted, so it needn't be nearer the real one than the gap without."], "caution": "Some of these results are doubtful; see the notes after them.", "structure": {"cell": {"a": 4.225, "c": 40.089}, "sites": [["Sr", "3a", 0, 0, 0], ["Bi", "6c", 0, 0, 0.4279], ["Se", "6c", 0, 0, 0.132], ["Se", "6c", 0, 0, 0.287]], "relaxed_in": "r²SCAN+rVV10", "starting_structure": "a calculated one, made by putting other elements into a structure from the Materials Project or the Crystallography Open Database and relaxing it with the learned potential PET-OMat", "slab": {"atoms": 14, "thickness_A": 26.7, "surface_cell": {"a": 4.23, "b": 4.23, "gamma": 120.0}}}, "values": {"surface_energy_J_per_m2": 0.15, "cleavage_energy_meV_per_A2": 18.3, "ionisation_energy_eV": 5.91, "electron_affinity_eV": 4.96, "ionisation_energy_hse06_eV": 6.09, "electron_affinity_hse06_eV": 4.88, "gap_at_face_eV": 0.95, "tensile_surface_stress_averaged_over_directions_N_per_m": 0.2, "outer_atoms_move_out_from_slab_middle_A": {"Se": 0.0}}, "ground_state": {"method": "r²SCAN+rVV10", "program": "dft", "energy_above_hull_meV_per_atom": 37, "magnetic_order": "none"}, "notes_on_the_results": {"notes": ["The values leave out spin–orbit coupling, which takes the crystal's gap from 0.95 to 0.33 eV, and can move both band edges. If it inverts the bands, the real face may have states that cross the gap."]}, "run_times": {"this_property": ["The learned potential PET-OMat, first guess at the structure, which DFT may not use (7 atoms): 9 s on 4 vCPUs (AMD EPYC).", "The learned potential PET-OMat, screening and relaxations of candidate slabs (at most 128 atoms, 15 faces): 2.7 min on 16 vCPUs (Intel Xeon).", "r²SCAN+rVV10 relaxation in a fixed cell (7 atoms, 36 k-points, cell with vacuum, 2 steps): 13 s on 4 vCPUs (Intel Xeon Platinum 8375C).", "r²SCAN+rVV10 single point, 2 runs (7 atoms): 6 s (49 k-points, cell with vacuum) and 7 s (147 k-points) on 4 vCPUs (AMD EPYC).", "r²SCAN+rVV10 relaxation in a fixed cell (14 atoms, 36 k-points, cell with vacuum, 2 steps): 8 s on 16 vCPUs (AMD EPYC).", "r²SCAN+rVV10 single point, 2 runs (cell with vacuum): 11 s (7 atoms, 16 k-points) and 20 s (14 atoms, 49 k-points) on 4 vCPUs (Intel Xeon).", "r²SCAN+rVV10 single point with band energies (14 atoms, 49 k-points, bands at 16 k-points, cell with vacuum): 7 s on 16 vCPUs (AMD EPYC).", "r²SCAN+rVV10 single point with band energies, 2 runs (7 atoms, bands at 1 k-point): 8 s (100 k-points) and 9 s (98 k-points) on 4 vCPUs (AMD EPYC).", "HSE06 single point (7 atoms, 100 k-points): 16 s on 16 vCPUs (AMD EPYC).", "HSE06 single point (7 atoms, 16 k-points, cell with vacuum): 12 s on 16 vCPUs (AMD EPYC).", "Together these used 61 vCPU-minutes."]}}